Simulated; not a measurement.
{"formula": "Ho3Cu4Ge4", "space_group": "Immm", "property": "orbital make-up of the electronic states", "method": {"name": "r²SCAN, with Löwdin's projections of the states", "program": "our DFT code", "known_error": "In our tests on 61 crystals, our DFT code and VASP agreed within 0.05 eV on a centre and 1 point on a share nine times in ten, but another choice of orbitals often changes a share by 10 to 60% of itself, and typically moves a centre by 0.1 eV, or by 0.3 for an early metal's d and 0.7 for a metal's p."}, "notes": ["Our DFT code projects the states on free atoms' orbitals, made orthogonal by Löwdin's method, and our own script averages over energy, so counts and shares are approximate.", "A shell's centre is the mean energy of the middle 80% of its filled states, over all its element's atoms, and its marks are the means around their 10% and 90% points. Its count includes its share of the bonds, so a formally empty shell has one too.", "Energies are from the Fermi level, and states are counted down to −12 eV, or −17 for Ho 5d, Ge 4s and Ge 4p. A shell may have gaps between its marks, so its centre is a mean and needn't be a level. Weight in a distant band can pull a mark far out, and the centre too.", "Densities of states are of both spins, and are converged to about 5%, except beside narrow peaks and in dips. Those at the Fermi level are averaged over about 0.1 eV, so beside a steep edge they take in its tail.", "The rest of the states lies in shells that aren't named, such as most elements' outer s, or in no orbital, as between the atoms. Most metals' empty p shells aren't projected on, so their neighbours' counts and shares take in part of that weight.", "The d shell of Ho is wide enough to take in part of the neighbours' states, so its weight in the filled states and at the Fermi level can be too high.", "The remaining notes are on the crystal's structure and ground state.", "Ho is calculated as trivalent, with its 4f electrons held in the core, so their moment and levels are left out. Its PAW file is pslibrary's, regenerated with an added f projector that was set by agreement with VASP."], "structure": {"cell": {"a": 4.155, "b": 6.595, "c": 13.791}, "sites": [["Ho", "2a", 0, 0, 0], ["Ho", "4j", 0.5, 0, 0.3696], ["Cu", "8l", 0, 0.3107, 0.331], ["Ge", "4h", 0, 0.1914, 0.5], ["Ge", "4i", 0, 0, 0.2168]], "relaxed_in": "r²SCAN", "starting_structure": "a measured one from the Crystallography Open Database"}, "values": {"filled_shells": {"Ho 5d": {"electrons_per_atom": 2.3, "centre_eV": -2.84, "lower_mark_eV": -8.1, "upper_mark_eV": -0.5}, "Cu 3d": {"electrons_per_atom": 9.7, "centre_eV": -3.36, "lower_mark_eV": -4.3, "upper_mark_eV": -2.2}, "Ge 4s": {"electrons_per_atom": 1.4, "centre_eV": -9.05, "lower_mark_eV": -10.6, "upper_mark_eV": -4.4}, "Ge 4p": {"electrons_per_atom": 3.3, "centre_eV": -3.01, "lower_mark_eV": -5.7, "upper_mark_eV": -0.9}}, "states_at_the_fermi_level_per_eV_per_atom": 0.19, "mean_states_per_eV_per_atom_in_ranges_from_the_fermi_level": {"−1.5 to 0 eV": 0.49, "−0.3 to 0 eV": 0.25, "0 to 0.3 eV": 0.15, "0 to 1.5 eV": 0.23}, "shares_at_the_fermi_level_percent": {"Ho 5d": 44, "Ge 4p": 32, "Cu 3d": 16, "Ge 4s": 2, "the rest": 6}, "states_at_the_fermi_level_per_eV_per_atom_of_its_element": {"Ho 5d": 0.3, "Cu 3d": 0.081, "Ge 4s": 0.011, "Ge 4p": 0.16}}, "ground_state": {"method": "r²SCAN", "program": "our DFT code", "energy_above_hull_meV_per_atom": 0, "magnetic_order_without_4f_moments": "none"}, "notes_on_the_results": {"notes": ["Within 1.5 eV of the Fermi level the density of states, per eV and atom and averaged over about 0.1 eV, is highest (0.78) at the lower end of that range. Within 1.5 eV of the Fermi level it is lowest (0.14) at +0.20 eV."]}, "run_times": {"this_property": ["Our DFT code, r²SCAN single point with density of states (11 atoms, 9×9×9 k-mesh, 17×17×17 k-mesh for the density of states): 78 s on 16 vCPUs (AMD EPYC)."]}}